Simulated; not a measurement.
{"formula": "NaYP2O7", "space_group": "P2_1", "property": "Pockels effect", "method": {"name": "r²SCAN perturbation theory for χ⁽²⁾, the Raman tensors, the Born charges and the vibrations at Γ, in a clamped cell at 0 K and at low optical frequency", "program": "The DFT code, with our own scripts for combining those by Veithen, Gonze and Ghosez's formula", "known_error": "In our tests on ten bulk crystals with gaps over 1.5 eV in r²SCAN, a main entry was typically 16% from the measured one and 0.6 to 1.3 times it, but three or four times off against films of AlN and GaN, and other entries were rougher."}, "notes": ["r is in Voigt's notation, with x along a, y along b and z normal to both. Symmetry gives the entries that aren't listed, and all change sign in the inverted crystal.", "Each largest value is over all polarisations of the light and directions of the field. The field's sense, which isn't given, is the one that makes r positive, and its parts' signs follow that.", "A field E changes the refractive index n by −n³rE/2.", "The electrons' and the ions' parts are given for the six largest entries only.", "The remaining notes are on the crystal's structure and ground state.", "The gap in r²SCAN is typically 20 to 30% too narrow, by our tests."], "values": {"largest_r_pm_per_V": 1.6, "largest_n3r_pm_per_V": 6.33, "largest_n3r_over_the_permittivity_along_the_field_pm_per_V": 0.86, "of_the_largest_r": {"light_polarised": "along b", "field": "along b", "electrons_part_pm_per_V": 0.56, "ions_part_pm_per_V": 1.04, "clamped_permittivity_along_the_field": 7.36, "vibrations_that_give_most": [{"frequency_cm-1": 81, "part_pm_per_V": 0.58, "kinetic_energy": "70% on O and 14% on Y"}, {"frequency_cm-1": 1071, "part_pm_per_V": -0.44, "kinetic_energy": "63% on O and 37% on P"}]}, "r_pm_per_V": {"r22": 1.6, "r32": -1.42, "r12": -0.93, "r61": -0.82, "r43": -0.79, "r41": -0.1, "r63": 0.06, "r52": 0.03}, "electrons_parts_pm_per_V": {"r22": 0.56, "r32": -0.3, "r12": -0.28, "r61": -0.29, "r43": -0.3, "r41": -0.06}, "ions_parts_pm_per_V": {"r22": 1.04, "r32": -1.12, "r12": -0.65, "r61": -0.53, "r43": -0.49, "r41": -0.04}, "refractive_indices_for_light_polarised": {"at θ = 28° from z and φ = 0° from x": 1.578, "along b": 1.581, "at θ = 62° from z and φ = 180° from x": 1.598}}, "structure": {"cell": {"a": 7.081, "b": 5.326, "c": 8.679, "beta": 110.75}, "sites": [["Na", "2a", 0.1647, 0, 0.0526], ["Y", "2a", 0.2069, 0.5043, 0.7518], ["P", "2a", 0.1262, 0.5266, 0.3141], ["P", "2a", 0.4498, 0.478, 0.1887], ["O", "2a", 0.0233, 0.7451, 0.2018], ["O", "2a", 0.035, 0.2798, 0.2326], ["O", "2a", 0.1264, 0.5599, 0.4865], ["O", "2a", 0.2872, 0.5614, 0.0288], ["O", "2a", 0.3581, 0.1304, 0.7675], ["O", "2a", 0.3599, 0.5322, 0.3321], ["O", "2a", 0.4888, 0.1965, 0.1903]], "relaxed_in": "r²SCAN", "starting_structure": "a measured one from the Crystallography Open Database"}, "ground_state": {"method": "r²SCAN", "program": "dft", "energy_above_hull_meV_per_atom": 21, "magnetic_order": "none"}, "notes_on_the_results": {"notes": ["The electrons' response keeps r²SCAN's own gap, which is about 6.2 eV on its k-mesh, though a mesh can miss the band edges. The cell is clamped, as above its acoustic resonances, so the part that a piezoelectric strain adds is left out.", "The product n³r is largest for about the same light and field as r.", "The ratio of n³r to the clamped permittivity along the field is largest for about the same light and field as r."]}, "run_times": {"this_property": ["r²SCAN DFPT Raman tensors and χ⁽²⁾ with their ground state (22 atoms, 18 k-points, 36-point k-mesh for the density and further k-points of its own for the field's response): 97 s on 16 vCPUs (AMD EPYC).", "r²SCAN DFPT Γ-point phonons, permittivity and Born charges with their ground state (22 atoms, 36 k-points, further k-points of its own for the field's response): 74 s on 16 vCPUs (Intel Xeon).", "Together these used 46 vCPU-minutes."]}}